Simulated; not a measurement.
{"material": "amorphous Si₀.₉P₀.₁O₁.₇₆N₀.₂ on GaN", "family": "amorphous insulators on GaN and silicon carbide", "design": {"channel": "GaN", "host": "Si", "guest": "P", "share": 0.1, "nitrogen": 0.1}, "what": "one periodic stack of amorphous Si₀.₉P₀.₁O₁.₇₆N₀.₂ and GaN(0001), with two interfaces", "formula": "Ga120H18N128O81P4Si37", "method": "Quenched from the melt with the learned potential PET-MAD, and partly relaxed in r²SCAN with the channel's inner planes held. The barriers use this stack's line-up, HSE06 edges for the channel, and dielectric-dependent PBE0 edges for the vibrating glass. The channel is two mirrored halves, whose backs are capped with hydrogen and face each other across a gap.", "check_against_measurements": {"summary": "Barriers for holes were compared with 18 photoemission values from three groups, mostly of simple oxides on GaN. A change of insulator within one group's values was 0.63 eV off, against 1.03 eV for predicting no change, but among the metal oxides alone it was hardly better than predicting no change. Barriers for electrons failed the same check (1.6 eV off, no better than no change), and oxynitrides, the interface's own dipole and the other properties are unchecked.", "properties": {"barrier for holes": {"bar": "missed, with an error in a change of 0.63 eV, where 0.5 was allowed and predicting no change gives 1.03", "least_change_taken_as_resolved": "0.65 eV"}}, "failed": {"barrier for electrons": "an error in a change of 1.63 eV, against a bar of 0.50 and 1.60 for predicting no change"}}, "known_limit": "Against 12 measured cases on GaN and SiC, ten of this method's conduction edges were within about 0.8 eV, as often high as low. MgO's was about 3 eV too low, and that of an oxide of Al and Ti 1.5 eV too high. So a change in the barrier for electrons between insulators was no better than predicting none.", "caveats": ["By our own rule, a cell is partly crystallised if its cations' strongest Bragg peak is over half a perfect crystal's. Glassy ones have 0.15 to 0.4 of it, and some lie between.", "The hybrid's gaps of these glasses can miss those of real films by about 2 eV either way. Silica's is 9.9 eV against a measured 8.9 (Afanas'ev and Stesmans, 2000), and MgO's barriers on GaN are 2.3 eV for holes and 0.1 for electrons, against a measured 1.2 and 2.8 (Supardan and colleagues, 2019)."], "against_photoemission": "This very pair wasn't compared. In the check's SiO₂ on GaN, the barrier for holes is within 0.1 eV of the median of 2 series of measurements (whose values span 1.2 eV). Nitrogen moves the valence edge, and this design may miss by another amount.", "quench_ps": 13.8, "partly_crystallised": false, "strongest_bragg_peak_of_the_cations": 0.199, "barriers_ev": {"electrons": 2.937, "holes": 2.401}, "r2scan_gap_at_one_k_point_ev": 1.592, "largest_force_left_ev_angstrom": 0.069, "structure_from_learned_potential": {"lattice_angstrom": [[9.567, 5.524, 0.0], [-9.567, 5.524, 0.0], [0.0, 0.0, 46.231]], "sites_fractional": [["Ga", 0.983, 0.4791, 0.6113], ["Ga", 0.1659, 0.8241, 0.606], ["Ga", 0.0002, 0.0022, 0.6059], ["Ga", 0.1668, 0.3325, 0.6035], ["Ga", 0.3449, 0.6658, 0.6092], ["Ga", 0.3376, 0.1703, 0.6112], ["Ga", 0.5135, 0.502, 0.6047], ["Ga", 0.6718, 0.8393, 0.6034], ["Ga", 0.4995, 0.9976, 0.6071], ["Ga", 0.6472, 0.3235, 0.6073], ["Ga", 0.8368, 0.6648, 0.613], ["Ga", 0.8306, 0.1613, 0.6044], ["N", 0.1629, 0.6523, 0.5959], ["N", 0.328, 0.9971, 0.5944], ["N", 0.1702, 0.1655, 0.5923], ["N", 0.3409, 0.5009, 0.5942], ["N", 0.4998, 0.8331, 0.5916], ["N", 0.4918, 0.3312, 0.5906], ["N", 0.6774, 0.6722, 0.593], ["N", 0.838, 0.0012, 0.5904], ["N", 0.6621, 0.1653, 0.5924], ["N", 0.825, 0.4946, 0.5962], ["N", 1.0, 0.8305, 0.5951], ["N", 0.9983, 0.3312, 0.592], ["Ga", 0.1658, 0.6631, 0.5523], ["Ga", 0.3326, 0.0008, 0.5518], ["Ga", 0.1682, 0.166, 0.5508], ["Ga", 0.3352, 0.5011, 0.551], ["Ga", 0.4994, 0.8336, 0.5503], ["Ga", 0.4983, 0.332, 0.5499], ["Ga", 0.6694, 0.6675, 0.5509], ["Ga", 0.8345, 0.0006, 0.5495], ["Ga", 0.6654, 0.1666, 0.5507], ["Ga", 0.8321, 0.4997, 0.5527], ["Ga", 0.9991, 0.8323, 0.5518], ["Ga", 0.9993, 0.3339, 0.5504], ["N", 0.0, 0.5, 0.5369], ["N", 0.1667, 0.8333, 0.5369], ["N", 0.0, 0.0, 0.5369], ["N", 0.1667, 0.3333, 0.5369], ["N", 0.3333, 0.6667, 0.5369], ["N", 0.3333, 0.1667, 0.5369], ["N", 0.5, 0.5, 0.5369], ["N", 0.6667, 0.8333, 0.5369], ["N", 0.5, 0.0, 0.5369], ["N", 0.6667, 0.3333, 0.5369], ["N", 0.8333, 0.6667, 0.5369], ["N", 0.8333, 0.1667, 0.5369], ["Ga", 0.0, 0.5, 0.4945], ["Ga", 0.1667, 0.8333, 0.4945], ["Ga", 0.0, 0.0, 0.4945], ["Ga", 0.1667, 0.3333, 0.4945], ["Ga", 0.3333, 0.6667, 0.4945], ["Ga", 0.3333, 0.1667, 0.4945], ["Ga", 0.5, 0.5, 0.4945], ["Ga", 0.6667, 0.8333, 0.4945], ["Ga", 0.5, 0.0, 0.4945], ["Ga", 0.6667, 0.3333, 0.4945], ["Ga", 0.8333, 0.6667, 0.4945], ["Ga", 0.8333, 0.1667, 0.4945], ["N", 0.1667, 0.6667, 0.4807], ["N", 0.3333, 1.0, 0.4807], ["N", 0.1667, 0.1667, 0.4807], ["N", 0.3333, 0.5, 0.4807], ["N", 0.5, 0.8333, 0.4807], ["N", 0.5, 0.3333, 0.4807], ["N", 0.6667, 0.6667, 0.4807], ["N", 0.8333, 1.0, 0.4807], ["N", 0.6667, 0.1667, 0.4807], ["N", 0.8333, 0.5, 0.4807], ["N", 0.0, 0.8333, 0.4807], ["N", 1.0, 0.3333, 0.4807], ["Ga", 0.1667, 0.6667, 0.4384], ["Ga", 0.3333, 1.0, 0.4384], ["Ga", 0.1667, 0.1667, 0.4384], ["Ga", 0.3333, 0.5, 0.4384], ["Ga", 0.5, 0.8333, 0.4384], ["Ga", 0.5, 0.3333, 0.4384], ["Ga", 0.6667, 0.6667, 0.4384], ["Ga", 0.8333, 1.0, 0.4384], ["Ga", 0.6667, 0.1667, 0.4384], ["Ga", 0.8333, 0.5, 0.4384], ["Ga", 0.0, 0.8333, 0.4384], ["Ga", 1.0, 0.3333, 0.4384], ["N", 0.0, 0.5, 0.4245], ["N", 0.1667, 0.8333, 0.4245], ["N", 0.0, 0.0, 0.4245], ["N", 0.1667, 0.3333, 0.4245], ["N", 0.3333, 0.6667, 0.4245], ["N", 0.3333, 0.1667, 0.4245], ["N", 0.5, 0.5, 0.4245], ["N", 0.6667, 0.8333, 0.4245], ["N", 0.5, 0.0, 0.4245], ["N", 0.6667, 0.3333, 0.4245], ["N", 0.8333, 0.6667, 0.4245], ["N", 0.8333, 0.1667, 0.4245], ["Ga", 0.0, 0.5, 0.3822], ["Ga", 0.1667, 0.8333, 0.3822], ["Ga", 0.0, 0.0, 0.3822], ["Ga", 0.1667, 0.3333, 0.3822], ["Ga", 0.3333, 0.6667, 0.3822], ["Ga", 0.3333, 0.1667, 0.3822], ["Ga", 0.5, 0.5, 0.3822], ["Ga", 0.6667, 0.8333, 0.3822], ["Ga", 0.5, 0.0, 0.3822], ["Ga", 0.6667, 0.3333, 0.3822], ["Ga", 0.8333, 0.6667, 0.3822], ["Ga", 0.8333, 0.1667, 0.3822], ["N", 0.1667, 0.6667, 0.3683], ["N", 0.3333, 1.0, 0.3683], ["N", 0.1667, 0.1667, 0.3683], ["N", 0.3333, 0.5, 0.3683], ["N", 0.5, 0.8333, 0.3683], ["N", 0.5, 0.3333, 0.3683], ["N", 0.6667, 0.6667, 0.3683], ["N", 0.8333, 1.0, 0.3683], ["N", 0.6667, 0.1667, 0.3683], ["N", 0.8333, 0.5, 0.3683], ["N", 0.0, 0.8333, 0.3683], ["N", 1.0, 0.3333, 0.3683], ["H", 0.3333, 1.0, 0.3463], ["H", 0.1667, 0.1667, 0.3463], ["H", 0.3333, 0.5, 0.3463], ["H", 0.5, 0.8333, 0.3463], ["H", 0.6667, 0.6667, 0.3463], ["H", 0.6667, 0.1667, 0.3463], ["H", 0.8333, 0.5, 0.3463], ["H", 0.0, 0.8333, 0.3463], ["H", 1.0, 0.3333, 0.3463], ["Ga", 0.9949, 0.5055, 0.0011], ["Ga", 0.1778, 0.8351, 0.9973], ["Ga", 0.9891, 0.0019, 0.9998], ["Ga", 0.1621, 0.3295, 0.0064], ["Ga", 0.3317, 0.6666, 0.0008], ["Ga", 0.3322, 0.1637, 0.9982], ["Ga", 0.4937, 0.4967, 0.0026], ["Ga", 0.6826, 0.8356, 0.9993], ["Ga", 0.505, 0.0042, 0.0016], ["Ga", 0.6667, 0.339, 0.0033], ["Ga", 0.8353, 0.6942, 0.998], ["Ga", 0.8337, 0.1692, 0.9995], ["N", 0.1677, 0.6674, 0.0139], ["N", 0.3366, 0.001, 0.0135], ["N", 0.1681, 0.1658, 0.0139], ["N", 0.3266, 0.5003, 0.0155], ["N", 0.5052, 0.8323, 0.0112], ["N", 0.4935, 0.3299, 0.0142], ["N", 0.6589, 0.661, 0.0152], ["N", 0.8292, 0.0084, 0.0166], ["N", 0.6692, 0.1717, 0.0158], ["N", 0.8308, 0.5138, 0.0132], ["N", 0.0151, 0.8416, 0.0126], ["N", 0.998, 0.3372, 0.0134], ["Ga", 0.1669, 0.6675, 0.0561], ["Ga", 0.333, 0.9998, 0.0557], ["Ga", 0.167, 0.1646, 0.0564], ["Ga", 0.3333, 0.5011, 0.0575], ["Ga", 0.5021, 0.8335, 0.0553], ["Ga", 0.4984, 0.3319, 0.0564], ["Ga", 0.6668, 0.6664, 0.0566], ["Ga", 0.8327, 0.0012, 0.0571], ["Ga", 0.6675, 0.1668, 0.0569], ["Ga", 0.8328, 0.5029, 0.0558], ["Ga", 0.0025, 0.834, 0.0551], ["Ga", 0.9977, 0.333, 0.0566], ["N", 0.0, 0.5, 0.07], ["N", 0.1667, 0.8333, 0.07], ["N", 0.0, 0.0, 0.07], ["N", 0.1667, 0.3333, 0.07], ["N", 0.3333, 0.6667, 0.07], ["N", 0.3333, 0.1667, 0.07], ["N", 0.5, 0.5, 0.07], ["N", 0.6667, 0.8333, 0.07], ["N", 0.5, 0.0, 0.07], ["N", 0.6667, 0.3333, 0.07], ["N", 0.8333, 0.6667, 0.07], ["N", 0.8333, 0.1667, 0.07], ["Ga", 0.0, 0.5, 0.1124], ["Ga", 0.1667, 0.8333, 0.1124], ["Ga", 0.0, 0.0, 0.1124], ["Ga", 0.1667, 0.3333, 0.1124], ["Ga", 0.3333, 0.6667, 0.1124], ["Ga", 0.3333, 0.1667, 0.1124], ["Ga", 0.5, 0.5, 0.1124], ["Ga", 0.6667, 0.8333, 0.1124], ["Ga", 0.5, 0.0, 0.1124], ["Ga", 0.6667, 0.3333, 0.1124], ["Ga", 0.8333, 0.6667, 0.1124], ["Ga", 0.8333, 0.1667, 0.1124], ["N", 0.1667, 0.6667, 0.1262], ["N", 0.3333, 1.0, 0.1262], ["N", 0.1667, 0.1667, 0.1262], ["N", 0.3333, 0.5, 0.1262], ["N", 0.5, 0.8333, 0.1262], ["N", 0.5, 0.3333, 0.1262], ["N", 0.6667, 0.6667, 0.1262], ["N", 0.8333, 1.0, 0.1262], ["N", 0.6667, 0.1667, 0.1262], ["N", 0.8333, 0.5, 0.1262], ["N", 0.0, 0.8333, 0.1262], ["N", 1.0, 0.3333, 0.1262], ["Ga", 0.1667, 0.6667, 0.1685], ["Ga", 0.3333, 1.0, 0.1685], ["Ga", 0.1667, 0.1667, 0.1685], ["Ga", 0.3333, 0.5, 0.1685], ["Ga", 0.5, 0.8333, 0.1685], ["Ga", 0.5, 0.3333, 0.1685], ["Ga", 0.6667, 0.6667, 0.1685], ["Ga", 0.8333, 1.0, 0.1685], ["Ga", 0.6667, 0.1667, 0.1685], ["Ga", 0.8333, 0.5, 0.1685], ["Ga", 0.0, 0.8333, 0.1685], ["Ga", 1.0, 0.3333, 0.1685], ["N", 0.0, 0.5, 0.1824], ["N", 0.1667, 0.8333, 0.1824], ["N", 0.0, 0.0, 0.1824], ["N", 0.1667, 0.3333, 0.1824], ["N", 0.3333, 0.6667, 0.1824], ["N", 0.3333, 0.1667, 0.1824], ["N", 0.5, 0.5, 0.1824], ["N", 0.6667, 0.8333, 0.1824], ["N", 0.5, 0.0, 0.1824], ["N", 0.6667, 0.3333, 0.1824], ["N", 0.8333, 0.6667, 0.1824], ["N", 0.8333, 0.1667, 0.1824], ["Ga", 0.0, 0.5, 0.2247], ["Ga", 0.1667, 0.8333, 0.2247], ["Ga", 0.0, 0.0, 0.2247], ["Ga", 0.1667, 0.3333, 0.2247], ["Ga", 0.3333, 0.6667, 0.2247], ["Ga", 0.3333, 0.1667, 0.2247], ["Ga", 0.5, 0.5, 0.2247], ["Ga", 0.6667, 0.8333, 0.2247], ["Ga", 0.5, 0.0, 0.2247], ["Ga", 0.6667, 0.3333, 0.2247], ["Ga", 0.8333, 0.6667, 0.2247], ["Ga", 0.8333, 0.1667, 0.2247], ["N", 0.1667, 0.6667, 0.2386], ["N", 0.3333, 1.0, 0.2386], ["N", 0.1667, 0.1667, 0.2386], ["N", 0.3333, 0.5, 0.2386], ["N", 0.5, 0.8333, 0.2386], ["N", 0.5, 0.3333, 0.2386], ["N", 0.6667, 0.6667, 0.2386], ["N", 0.8333, 1.0, 0.2386], ["N", 0.6667, 0.1667, 0.2386], ["N", 0.8333, 0.5, 0.2386], ["N", 0.0, 0.8333, 0.2386], ["N", 1.0, 0.3333, 0.2386], ["H", 0.3333, 1.0, 0.2606], ["H", 0.1667, 0.1667, 0.2606], ["H", 0.3333, 0.5, 0.2606], ["H", 0.5, 0.8333, 0.2606], ["H", 0.6667, 0.6667, 0.2606], ["H", 0.6667, 0.1667, 0.2606], ["H", 0.8333, 0.5, 0.2606], ["H", 0.0, 0.8333, 0.2606], ["H", 1.0, 0.3333, 0.2606], ["O", 0.8804, 0.2261, 0.6942], ["Si", 0.6253, 0.4456, 0.8542], ["O", 0.1255, 0.3633, 0.7815], ["N", 0.2967, 0.8235, 0.7952], ["Si", 0.4266, 0.5806, 0.9436], ["O", 0.3624, 0.6115, 0.8001], ["O", 0.1302, 0.5232, 0.822], ["O", 0.5061, 0.4656, 0.8701], ["O", 0.2594, 0.1703, 0.6505], ["O", 0.4084, 0.0887, 0.6927], ["O", 0.3607, 0.7356, 0.8506], ["Si", 0.0819, 0.2071, 0.7709], ["O", 0.3251, 0.6427, 0.9568], ["Si", 0.7409, 0.3063, 0.8966], ["Si", 0.4348, 0.7882, 0.7129], ["O", 0.1318, 0.617, 0.9182], ["Si", 0.1679, 0.247, 0.851], ["Si", 0.8059, 0.4352, 0.7655], ["O", 0.6524, 0.3439, 0.875], ["O", 0.005, 0.6535, 0.8373], ["O", 0.531, 0.5574, 0.7328], ["P", 0.3123, 0.2449, 0.7397], ["Si", 0.573, 0.7779, 0.6642], ["Si", 0.5126, 0.1295, 0.6645], ["O", 0.5746, 0.779, 0.8858], ["O", 0.4086, 0.1165, 0.7973], ["O", 0.1024, 0.1968, 0.6889], ["N", 0.1273, 0.0794, 0.8453], ["O", 0.2829, 0.3601, 0.7288], ["O", 0.237, 0.8183, 0.9598], ["O", 0.2631, 0.9213, 0.7412], ["O", 0.1823, 0.7734, 0.6491], ["O", 0.7926, 0.0852, 0.838], ["N", 0.5616, 0.8848, 0.8127], ["Si", 0.2626, 0.9854, 0.7091], ["Si", 0.278, 0.8002, 0.7579], ["O", 0.915, 0.4117, 0.649], ["O", 0.9532, 0.695, 0.9319], ["O", 0.6151, 0.6702, 0.6792], ["O", 0.4138, 0.4311, 0.6819], ["O", 0.91, 0.8367, 0.8241], ["Si", 0.2225, 0.4631, 0.8075], ["O", 0.2373, 0.2115, 0.7692], ["N", 0.8236, 0.8378, 0.9731], ["O", 0.9863, 0.1105, 0.9665], ["O", 0.9989, 0.086, 0.7948], ["Si", 0.9166, 0.7274, 0.8471], ["O", 0.8755, 0.3673, 0.8356], ["O", 0.6375, 0.3014, 0.9642], ["O", 0.919, 0.7004, 0.6515], ["Si", 0.3212, 0.1438, 0.9253], ["O", 0.237, 0.1145, 0.7218], ["O", 0.5762, 0.863, 0.6946], ["Si", 0.6742, 0.8018, 0.9131], ["Si", 0.039, 0.9885, 0.8146], ["O", 0.2416, 0.2903, 0.882], ["Si", 0.2823, 0.9634, 0.8085], ["N", 0.4653, 0.9769, 0.6476], ["O", 0.7729, 0.9597, 0.9255], ["O", 0.7289, 0.518, 0.7538], ["O", 0.6768, 0.2924, 0.7788], ["O", 0.6325, 0.1864, 0.9193], ["O", 0.2984, 0.1206, 0.9591], ["Si", 0.6066, 0.4661, 0.7308], ["O", 0.3798, 0.8116, 0.9095], ["N", 0.2622, 0.0391, 0.8987], ["O", 0.3709, 0.5135, 0.9122], ["Si", 0.8229, 0.2582, 0.6642], ["O", 0.67, 0.2265, 0.6762], ["O", 0.3256, 0.8222, 0.6952], ["O", 0.5284, 0.0357, 0.9617], ["Si", 0.581, 0.5135, 0.6721], ["Si", 0.9411, 0.8014, 0.9094], ["P", 0.6589, 0.9129, 0.7834], ["Si", 0.3855, 0.7558, 0.8152], ["O", 0.4717, 0.3042, 0.7412], ["O", 0.1208, 0.8868, 0.691], ["O", 0.3573, 0.62, 0.7111], ["O", 0.4321, 0.4727, 0.9652], ["O", 0.8023, 0.1389, 0.6424], ["O", 0.6119, 0.4999, 0.6391], ["Si", 0.4557, 0.8204, 0.8788], ["Si", 0.982, 0.5165, 0.8209], ["O", 0.7591, 0.6002, 0.8517], ["O", 0.6108, 0.156, 0.8282], ["O", 0.8972, 0.4312, 0.7388], ["O", 0.6528, 0.4651, 0.6976], ["O", 0.5747, 0.7206, 0.9407], ["O", 0.0028, 0.9484, 0.9267], ["Si", 0.0466, 0.5353, 0.723], ["O", 0.0018, 0.0435, 0.6454], ["O", 0.5744, 0.3689, 0.8229], ["O", 0.5068, 0.2245, 0.6379], ["O", 0.2677, 0.9467, 0.8436], ["Si", 0.626, 0.0247, 0.8365], ["O", 0.1013, 0.4293, 0.7135], ["Si", 0.5671, 0.2365, 0.8056], ["O", 0.4318, 0.8257, 0.7467], ["Si", 0.3911, 0.3966, 0.8951], ["O", 0.7726, 0.7374, 0.9049], ["O", 0.1404, 0.9512, 0.7957], ["O", 0.726, 0.0579, 0.7738], ["Si", 0.2671, 0.7341, 0.9355], ["O", 0.9175, 0.5221, 0.7903], ["O", 0.6926, 0.8621, 0.6419], ["Si", 0.3975, 0.5024, 0.7112], ["Si", 0.3469, 0.8194, 0.6595], ["O", 0.1422, 0.3144, 0.6432], ["O", 0.9758, 0.502, 0.9628], ["O", 0.2633, 0.3666, 0.827], ["Si", 0.8828, 0.2406, 0.8517], ["O", 0.8186, 0.2307, 0.8832], ["O", 0.8548, 0.4455, 0.9121], ["O", 0.0066, 0.1819, 0.7401], ["O", 0.1541, 0.6477, 0.7473], ["P", 0.1277, 0.1794, 0.6562], ["Si", 0.8962, 0.9705, 0.9474], ["Si", 0.9768, 0.5616, 0.9317], ["O", 0.7898, 0.1903, 0.9607], ["N", 0.3999, 0.7043, 0.6502], ["P", 0.6501, 0.1779, 0.9523], ["O", 0.6731, 0.7956, 0.7738], ["Si", 0.0229, 0.26, 0.7089], ["Si", 0.0477, 0.7384, 0.6724], ["N", 0.0144, 0.8264, 0.8761], ["Si", 0.1762, 0.9788, 0.8682], ["O", 0.0277, 0.6201, 0.6963], ["O", 0.5461, 0.9792, 0.8672], ["O", 0.4249, 0.308, 0.9185], ["O", 0.0375, 0.2713, 0.854]]}, "structure_after_r2scan": {"lattice_angstrom": [[9.567, 5.524, 0.0], [-9.567, 5.524, 0.0], [0.0, 0.0, 46.231]], "sites_fractional": [["Ga", 0.9833, 0.4787, 0.611], ["Ga", 0.1667, 0.8238, 0.6058], ["Ga", 0.001, 0.002, 0.6056], ["Ga", 0.1672, 0.3319, 0.6034], ["Ga", 0.3455, 0.6656, 0.609], ["Ga", 0.3385, 0.1695, 0.6108], ["Ga", 0.5138, 0.5013, 0.6046], ["Ga", 0.6723, 0.8385, 0.6033], ["Ga", 0.5002, 0.9972, 0.6069], ["Ga", 0.6481, 0.3233, 0.6072], ["Ga", 0.838, 0.6647, 0.6124], ["Ga", 0.8311, 0.1612, 0.6042], ["N", 0.1638, 0.6522, 0.5958], ["N", 0.3287, 0.9967, 0.5942], ["N", 0.1709, 0.1654, 0.5922], ["N", 0.3413, 0.5003, 0.5942], ["N", 0.5005, 0.8328, 0.5916], ["N", 0.4926, 0.3307, 0.5905], ["N", 0.6778, 0.6716, 0.5929], ["N", 0.8386, 0.001, 0.5904], ["N", 0.6628, 0.1651, 0.5923], ["N", 0.8257, 0.4943, 0.596], ["N", 0.0014, 0.8308, 0.595], ["N", 0.999, 0.3309, 0.592], ["Ga", 0.166, 0.663, 0.5522], ["Ga", 0.3327, 0.0009, 0.5516], ["Ga", 0.1682, 0.166, 0.5507], ["Ga", 0.3353, 0.5011, 0.551], ["Ga", 0.4996, 0.8337, 0.5503], ["Ga", 0.4984, 0.332, 0.5498], ["Ga", 0.6695, 0.6675, 0.5509], ["Ga", 0.8345, 0.0006, 0.5494], ["Ga", 0.6654, 0.1666, 0.5507], ["Ga", 0.8321, 0.4996, 0.5525], ["Ga", 0.9993, 0.8325, 0.5516], ["Ga", 0.9994, 0.3339, 0.5504], ["N", 0.0, 0.5, 0.5369], ["N", 0.1667, 0.8333, 0.5369], ["N", 0.0, 0.0, 0.5369], ["N", 0.1667, 0.3333, 0.5369], ["N", 0.3333, 0.6667, 0.5369], ["N", 0.3333, 0.1667, 0.5369], ["N", 0.5, 0.5, 0.5369], ["N", 0.6667, 0.8333, 0.5369], ["N", 0.5, 0.0, 0.5369], ["N", 0.6667, 0.3333, 0.5369], ["N", 0.8333, 0.6667, 0.5369], ["N", 0.8333, 0.1667, 0.5369], ["Ga", 0.0, 0.5, 0.4945], ["Ga", 0.1667, 0.8333, 0.4945], ["Ga", 0.0, 0.0, 0.4945], ["Ga", 0.1667, 0.3333, 0.4945], ["Ga", 0.3333, 0.6667, 0.4945], ["Ga", 0.3333, 0.1667, 0.4945], ["Ga", 0.5, 0.5, 0.4945], ["Ga", 0.6667, 0.8333, 0.4945], ["Ga", 0.5, 0.0, 0.4945], ["Ga", 0.6667, 0.3333, 0.4945], ["Ga", 0.8333, 0.6667, 0.4945], ["Ga", 0.8333, 0.1667, 0.4945], ["N", 0.1667, 0.6667, 0.4807], ["N", 0.3333, 1.0, 0.4807], ["N", 0.1667, 0.1667, 0.4807], ["N", 0.3333, 0.5, 0.4807], ["N", 0.5, 0.8333, 0.4807], ["N", 0.5, 0.3333, 0.4807], ["N", 0.6667, 0.6667, 0.4807], ["N", 0.8333, 1.0, 0.4807], ["N", 0.6667, 0.1667, 0.4807], ["N", 0.8333, 0.5, 0.4807], ["N", 0.0, 0.8333, 0.4807], ["N", 1.0, 0.3333, 0.4807], ["Ga", 0.1667, 0.6667, 0.4384], ["Ga", 0.3333, 1.0, 0.4384], ["Ga", 0.1667, 0.1667, 0.4384], ["Ga", 0.3333, 0.5, 0.4384], ["Ga", 0.5, 0.8333, 0.4384], ["Ga", 0.5, 0.3333, 0.4384], ["Ga", 0.6667, 0.6667, 0.4384], ["Ga", 0.8333, 1.0, 0.4384], ["Ga", 0.6667, 0.1667, 0.4384], ["Ga", 0.8333, 0.5, 0.4384], ["Ga", 0.0, 0.8333, 0.4384], ["Ga", 1.0, 0.3333, 0.4384], ["N", 0.0, 0.5, 0.4245], ["N", 0.1667, 0.8333, 0.4245], ["N", 0.0, 0.0, 0.4245], ["N", 0.1667, 0.3333, 0.4245], ["N", 0.3333, 0.6667, 0.4245], ["N", 0.3333, 0.1667, 0.4245], ["N", 0.5, 0.5, 0.4245], ["N", 0.6667, 0.8333, 0.4245], ["N", 0.5, 0.0, 0.4245], ["N", 0.6667, 0.3333, 0.4245], ["N", 0.8333, 0.6667, 0.4245], ["N", 0.8333, 0.1667, 0.4245], ["Ga", 0.0, 0.5, 0.3822], ["Ga", 0.1667, 0.8333, 0.3822], ["Ga", 0.0, 0.0, 0.3822], ["Ga", 0.1667, 0.3333, 0.3822], ["Ga", 0.3333, 0.6667, 0.3822], ["Ga", 0.3333, 0.1667, 0.3822], ["Ga", 0.5, 0.5, 0.3822], ["Ga", 0.6667, 0.8333, 0.3822], ["Ga", 0.5, 0.0, 0.3822], ["Ga", 0.6667, 0.3333, 0.3822], ["Ga", 0.8333, 0.6667, 0.3822], ["Ga", 0.8333, 0.1667, 0.3822], ["N", 0.1667, 0.6667, 0.3683], ["N", 0.3333, 1.0, 0.3683], ["N", 0.1667, 0.1667, 0.3683], ["N", 0.3333, 0.5, 0.3683], ["N", 0.5, 0.8333, 0.3683], ["N", 0.5, 0.3333, 0.3683], ["N", 0.6667, 0.6667, 0.3683], ["N", 0.8333, 1.0, 0.3683], ["N", 0.6667, 0.1667, 0.3683], ["N", 0.8333, 0.5, 0.3683], ["N", 0.0, 0.8333, 0.3683], ["N", 1.0, 0.3333, 0.3683], ["H", 0.3333, 1.0, 0.3463], ["H", 0.1667, 0.1667, 0.3463], ["H", 0.3333, 0.5, 0.3463], ["H", 0.5, 0.8333, 0.3463], ["H", 0.6667, 0.6667, 0.3463], ["H", 0.6667, 0.1667, 0.3463], ["H", 0.8333, 0.5, 0.3463], ["H", 0.0, 0.8333, 0.3463], ["H", 1.0, 0.3333, 0.3463], ["Ga", 0.9954, 0.5057, 0.0008], ["Ga", 0.1787, 0.8352, 0.997], ["Ga", 0.9905, 0.0026, 0.9994], ["Ga", 0.1626, 0.3297, 0.0056], ["Ga", 0.3321, 0.6664, 0.0003], ["Ga", 0.332, 0.1634, 0.9979], ["Ga", 0.4944, 0.4971, 0.0024], ["Ga", 0.6835, 0.8357, 0.9989], ["Ga", 0.5052, 0.0042, 0.0013], ["Ga", 0.6668, 0.339, 0.003], ["Ga", 0.8357, 0.6943, 0.9973], ["Ga", 0.8339, 0.1696, 0.9994], ["N", 0.1685, 0.6674, 0.0137], ["N", 0.337, 0.0012, 0.0133], ["N", 0.1688, 0.1663, 0.0138], ["N", 0.3271, 0.5004, 0.0151], ["N", 0.5055, 0.8325, 0.0109], ["N", 0.4939, 0.3301, 0.0139], ["N", 0.66, 0.6619, 0.015], ["N", 0.8303, 0.0086, 0.0163], ["N", 0.6695, 0.1718, 0.0157], ["N", 0.8312, 0.5137, 0.013], ["N", 0.0152, 0.8417, 0.0123], ["N", 0.9984, 0.3372, 0.0133], ["Ga", 0.167, 0.6676, 0.0559], ["Ga", 0.333, 0.9998, 0.0556], ["Ga", 0.1671, 0.1648, 0.0563], ["Ga", 0.3332, 0.5011, 0.0573], ["Ga", 0.5022, 0.8335, 0.0552], ["Ga", 0.4984, 0.3319, 0.0562], ["Ga", 0.6669, 0.6664, 0.0565], ["Ga", 0.8326, 0.0012, 0.057], ["Ga", 0.6674, 0.1668, 0.0568], ["Ga", 0.8327, 0.5032, 0.0556], ["Ga", 0.0026, 0.8339, 0.055], ["Ga", 0.9979, 0.3331, 0.0564], ["N", 0.0, 0.5, 0.07], ["N", 0.1667, 0.8333, 0.07], ["N", 0.0, 0.0, 0.07], ["N", 0.1667, 0.3333, 0.07], ["N", 0.3333, 0.6667, 0.07], ["N", 0.3333, 0.1667, 0.07], ["N", 0.5, 0.5, 0.07], ["N", 0.6667, 0.8333, 0.07], ["N", 0.5, 0.0, 0.07], ["N", 0.6667, 0.3333, 0.07], ["N", 0.8333, 0.6667, 0.07], ["N", 0.8333, 0.1667, 0.07], ["Ga", 0.0, 0.5, 0.1124], ["Ga", 0.1667, 0.8333, 0.1124], ["Ga", 0.0, 0.0, 0.1124], ["Ga", 0.1667, 0.3333, 0.1124], ["Ga", 0.3333, 0.6667, 0.1124], ["Ga", 0.3333, 0.1667, 0.1124], ["Ga", 0.5, 0.5, 0.1124], ["Ga", 0.6667, 0.8333, 0.1124], ["Ga", 0.5, 0.0, 0.1124], ["Ga", 0.6667, 0.3333, 0.1124], ["Ga", 0.8333, 0.6667, 0.1124], ["Ga", 0.8333, 0.1667, 0.1124], ["N", 0.1667, 0.6667, 0.1262], ["N", 0.3333, 1.0, 0.1262], ["N", 0.1667, 0.1667, 0.1262], ["N", 0.3333, 0.5, 0.1262], ["N", 0.5, 0.8333, 0.1262], ["N", 0.5, 0.3333, 0.1262], ["N", 0.6667, 0.6667, 0.1262], ["N", 0.8333, 1.0, 0.1262], ["N", 0.6667, 0.1667, 0.1262], ["N", 0.8333, 0.5, 0.1262], ["N", 0.0, 0.8333, 0.1262], ["N", 1.0, 0.3333, 0.1262], ["Ga", 0.1667, 0.6667, 0.1685], ["Ga", 0.3333, 1.0, 0.1685], ["Ga", 0.1667, 0.1667, 0.1685], ["Ga", 0.3333, 0.5, 0.1685], ["Ga", 0.5, 0.8333, 0.1685], ["Ga", 0.5, 0.3333, 0.1685], ["Ga", 0.6667, 0.6667, 0.1685], ["Ga", 0.8333, 1.0, 0.1685], ["Ga", 0.6667, 0.1667, 0.1685], ["Ga", 0.8333, 0.5, 0.1685], ["Ga", 0.0, 0.8333, 0.1685], ["Ga", 1.0, 0.3333, 0.1685], ["N", 0.0, 0.5, 0.1824], ["N", 0.1667, 0.8333, 0.1824], ["N", 0.0, 0.0, 0.1824], ["N", 0.1667, 0.3333, 0.1824], ["N", 0.3333, 0.6667, 0.1824], ["N", 0.3333, 0.1667, 0.1824], ["N", 0.5, 0.5, 0.1824], ["N", 0.6667, 0.8333, 0.1824], ["N", 0.5, 0.0, 0.1824], ["N", 0.6667, 0.3333, 0.1824], ["N", 0.8333, 0.6667, 0.1824], ["N", 0.8333, 0.1667, 0.1824], ["Ga", 0.0, 0.5, 0.2247], ["Ga", 0.1667, 0.8333, 0.2247], ["Ga", 0.0, 0.0, 0.2247], ["Ga", 0.1667, 0.3333, 0.2247], ["Ga", 0.3333, 0.6667, 0.2247], ["Ga", 0.3333, 0.1667, 0.2247], ["Ga", 0.5, 0.5, 0.2247], ["Ga", 0.6667, 0.8333, 0.2247], ["Ga", 0.5, 0.0, 0.2247], ["Ga", 0.6667, 0.3333, 0.2247], ["Ga", 0.8333, 0.6667, 0.2247], ["Ga", 0.8333, 0.1667, 0.2247], ["N", 0.1667, 0.6667, 0.2386], ["N", 0.3333, 1.0, 0.2386], ["N", 0.1667, 0.1667, 0.2386], ["N", 0.3333, 0.5, 0.2386], ["N", 0.5, 0.8333, 0.2386], ["N", 0.5, 0.3333, 0.2386], ["N", 0.6667, 0.6667, 0.2386], ["N", 0.8333, 1.0, 0.2386], ["N", 0.6667, 0.1667, 0.2386], ["N", 0.8333, 0.5, 0.2386], ["N", 0.0, 0.8333, 0.2386], ["N", 1.0, 0.3333, 0.2386], ["H", 0.3333, 1.0, 0.2606], ["H", 0.1667, 0.1667, 0.2606], ["H", 0.3333, 0.5, 0.2606], ["H", 0.5, 0.8333, 0.2606], ["H", 0.6667, 0.6667, 0.2606], ["H", 0.6667, 0.1667, 0.2606], ["H", 0.8333, 0.5, 0.2606], ["H", 0.0, 0.8333, 0.2606], ["H", 1.0, 0.3333, 0.2606], ["O", 0.8813, 0.2242, 0.694], ["Si", 0.6273, 0.4421, 0.8536], ["O", 0.1265, 0.3603, 0.7813], ["N", 0.298, 0.8213, 0.795], ["Si", 0.4295, 0.5823, 0.943], ["O", 0.3632, 0.6088, 0.7996], ["O", 0.1317, 0.521, 0.8215], ["O", 0.5071, 0.461, 0.8694], ["O", 0.2606, 0.1701, 0.6504], ["O", 0.4086, 0.0873, 0.6925], ["O", 0.3617, 0.7317, 0.8503], ["Si", 0.0818, 0.2038, 0.7708], ["O", 0.3247, 0.6404, 0.9562], ["Si", 0.7429, 0.305, 0.8964], ["Si", 0.4374, 0.7871, 0.713], ["O", 0.131, 0.6161, 0.9179], ["Si", 0.1701, 0.2449, 0.8509], ["Si", 0.8069, 0.4313, 0.7651], ["O", 0.6538, 0.3393, 0.8742], ["O", 0.0062, 0.651, 0.8368], ["O", 0.5314, 0.5543, 0.7329], ["P", 0.3121, 0.2422, 0.7397], ["Si", 0.575, 0.7765, 0.6643], ["Si", 0.5133, 0.1283, 0.6643], ["O", 0.5774, 0.7805, 0.8853], ["O", 0.4098, 0.1141, 0.7969], ["O", 0.1034, 0.1954, 0.6888], ["N", 0.1303, 0.0777, 0.8451], ["O", 0.283, 0.3575, 0.7288], ["O", 0.2374, 0.8169, 0.9595], ["O", 0.2647, 0.9199, 0.7411], ["O", 0.1846, 0.7722, 0.6491], ["O", 0.7931, 0.0815, 0.8383], ["N", 0.5622, 0.8812, 0.8122], ["Si", 0.2637, 0.9839, 0.7091], ["Si", 0.2801, 0.7988, 0.7577], ["O", 0.914, 0.4098, 0.6486], ["O", 0.9525, 0.6942, 0.9318], ["O", 0.6182, 0.6693, 0.6791], ["O", 0.4136, 0.4317, 0.6818], ["O", 0.9121, 0.8344, 0.824], ["Si", 0.2239, 0.4605, 0.8073], ["O", 0.2371, 0.2076, 0.7691], ["N", 0.8236, 0.8373, 0.9723], ["O", 0.9884, 0.1105, 0.9661], ["O", 0.9999, 0.0827, 0.7947], ["Si", 0.9183, 0.7249, 0.847], ["O", 0.877, 0.3637, 0.8354], ["O", 0.64, 0.3022, 0.9637], ["O", 0.9222, 0.6996, 0.6511], ["Si", 0.3225, 0.142, 0.925], ["O", 0.2373, 0.1127, 0.7215], ["O", 0.5787, 0.8611, 0.6946], ["Si", 0.6766, 0.8038, 0.9126], ["Si", 0.0414, 0.9862, 0.8145], ["O", 0.2429, 0.2904, 0.882], ["Si", 0.2838, 0.9611, 0.8083], ["N", 0.4656, 0.9756, 0.6474], ["O", 0.7764, 0.9619, 0.9248], ["O", 0.7302, 0.5144, 0.7534], ["O", 0.6771, 0.2872, 0.7777], ["O", 0.6343, 0.1855, 0.9191], ["O", 0.2988, 0.1205, 0.9588], ["Si", 0.6066, 0.4629, 0.7308], ["O", 0.3793, 0.8084, 0.9091], ["N", 0.2668, 0.0371, 0.8984], ["O", 0.3761, 0.5144, 0.9117], ["Si", 0.8233, 0.257, 0.6642], ["O", 0.6703, 0.2238, 0.6762], ["O", 0.3289, 0.8214, 0.6952], ["O", 0.5284, 0.036, 0.9614], ["Si", 0.5805, 0.5118, 0.6721], ["Si", 0.9424, 0.8011, 0.9091], ["P", 0.6602, 0.9076, 0.7832], ["Si", 0.3856, 0.7522, 0.8149], ["O", 0.4714, 0.3012, 0.7413], ["O", 0.1223, 0.8852, 0.6908], ["O", 0.3589, 0.619, 0.7113], ["O", 0.438, 0.4764, 0.9647], ["O", 0.8029, 0.1384, 0.6422], ["O", 0.6098, 0.4978, 0.6391], ["Si", 0.4561, 0.8189, 0.8783], ["Si", 0.9828, 0.5129, 0.8207], ["O", 0.7609, 0.5969, 0.8515], ["O", 0.614, 0.1527, 0.8271], ["O", 0.8993, 0.4293, 0.7384], ["O", 0.6513, 0.4614, 0.6975], ["O", 0.5757, 0.7242, 0.9401], ["O", 0.0043, 0.9486, 0.9262], ["Si", 0.0491, 0.5339, 0.7228], ["O", 0.0035, 0.0423, 0.6452], ["O", 0.5787, 0.367, 0.8221], ["O", 0.5085, 0.2234, 0.6377], ["O", 0.2691, 0.9439, 0.8434], ["Si", 0.6269, 0.0212, 0.836], ["O", 0.1031, 0.4275, 0.7129], ["Si", 0.5691, 0.2331, 0.8048], ["O", 0.4345, 0.8257, 0.7466], ["Si", 0.3936, 0.3953, 0.8947], ["O", 0.7739, 0.7382, 0.9045], ["O", 0.1418, 0.9487, 0.7955], ["O", 0.7337, 0.0538, 0.7742], ["Si", 0.267, 0.7325, 0.9351], ["O", 0.9172, 0.5166, 0.7901], ["O", 0.6937, 0.8602, 0.6417], ["Si", 0.3975, 0.5003, 0.7115], ["Si", 0.349, 0.8179, 0.6595], ["O", 0.1416, 0.3124, 0.6431], ["O", 0.9751, 0.5009, 0.9625], ["O", 0.2649, 0.364, 0.8268], ["Si", 0.8841, 0.2372, 0.8518], ["O", 0.8225, 0.2302, 0.8834], ["O", 0.8549, 0.4461, 0.9115], ["O", 0.0071, 0.1794, 0.74], ["O", 0.1569, 0.646, 0.7469], ["P", 0.1286, 0.1782, 0.6561], ["Si", 0.8979, 0.9707, 0.9469], ["Si", 0.9763, 0.5612, 0.9315], ["O", 0.79, 0.1881, 0.9604], ["N", 0.4025, 0.7036, 0.65], ["P", 0.6512, 0.1777, 0.9521], ["O", 0.6679, 0.7875, 0.7729], ["Si", 0.0234, 0.2578, 0.7088], ["Si", 0.05, 0.737, 0.6723], ["N", 0.0159, 0.8245, 0.8758], ["Si", 0.1791, 0.9768, 0.868], ["O", 0.0301, 0.6182, 0.6961], ["O", 0.5444, 0.9771, 0.8665], ["O", 0.427, 0.3063, 0.9181], ["O", 0.0387, 0.2676, 0.8534]]}, "definitions": "The barrier for holes is the channel's valence edge less the insulator's, and that for electrons is the insulator's conduction edge less the channel's. By our own rule, the glass's valence edge passes over one filled level for every 20 anions, which in oxides usually puts it 0.2 to 0.7 eV under the highest, and with nitrogen can put it further. Its conduction edge passes over up to as many empty levels that are spread over fewer than ten atoms.", "run_times": ["r²SCAN and HSE06 on the channel's crystal (4 atoms): 11 s on 16 vCPUs (Intel Xeon).", "melt, quench and vibrations of the glass with PET-MAD, 6 runs (118 atoms): 2,451 to 3,202 s each on 4 vCPUs (AMD EPYC).", "r²SCAN relaxation of the glass in the DFT code, 5 runs (118 atoms): 135 to 715 s each on 16 vCPUs (AMD EPYC, Intel Xeon).", "levels of the glass in the DFT code, once with HSE06 and twice with dielectric-dependent PBE0, 5 runs (118 atoms): 357 to 1,189 s each on 16 vCPUs (AMD EPYC, Intel Xeon).", "r²SCAN relaxation of the glass in the DFT code, with no result: 418 s on 16 vCPUs (Intel Xeon).", "melt and quench of the insulator on the channel with PET-MAD, 10 runs (298 atoms): 1,027 to 4,419 s each on 16 vCPUs (AMD EPYC, Intel Xeon).", "r²SCAN relaxation of the stack in the DFT code, 10 runs (388 atoms): 448 to 1,323 s each on 16 vCPUs (AMD EPYC, Intel Xeon)."]}